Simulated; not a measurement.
{"film": "amorphous In₂O₃ (in cells of 150 atoms)", "defect": "an oxygen vacancy", "series": "Oxygen vacancies in amorphous In₂O₃ (in cells of 150 atoms), from site to site", "method": "Plane-wave PAW DFT in our DFT code, at the one k-point (¼, ¼, ¼) and at the film's own fixed lattice. r²SCAN found the structures, with the middle of a smooth cutoff at 330 eV in the searches and then at 540 eV. HSE06, DD-PBE0 and HISS are single points at those structures, at 510 eV. DD-PBE0 has 1/ε∞ = 0.238 of exact exchange, by the film's calculated ε∞, and HISS is a double range-separated hybrid. An even number of electrons was relaxed without spin, and then tested for a lower magnetic state in r²SCAN, but in the hybrids only at saddles with a narrow gap. \"HSE06, relaxed\" is no single point, but has each structure converged again in HSE06. At each charge DFT relaxed starting structures about the site, and for a full shell that stayed there a learned potential proposed more. The lowest form at the site was taken, which needn't be the lowest in the cell. Where hops were searched, it then settled, step by step, into any lower minimum that it reaches with its electrons kept, either over less than 0.2 eV or, if that minimum is no hop away, by a way no higher than its lowest hop. Values are for the settled form unless they say otherwise. A vacancy lies at that O site of the perfect film which is left over when all O are matched to those by the least movement, so it can move while trapped electrons stay on some of the same metals. An ionised one often settles at another site, and its main level then includes that move. Annealing, which wasn't done, would let an ionised one find lower sites and the glass close up further about it, and so raise its levels. Where no other start held two electrons, some moved metals or an O by 1 to 3 Å to make room for them, and how fast such a form arises is unknown. A formation energy has the Fermi level at the conduction edge, counts O from ½O₂ and H from ½H₂ at rest, and has Kumagai and Oba's correction for a charge's images. A level (q/q′) is the Fermi level at which those charges tie. Levels are counted from the same method's conduction edge in the perfect cell, with its atoms at rest, so a negative one is in the gap and a positive one in the band. That edge is at Γ, from a 2×2×2 mesh. Electrons that spread over more than a quarter of the atoms are the band's, and give no value. Atoms' shares and charges, lengths and harmonic wavenumbers are r²SCAN's. A free energy adds the ideal gas and three modes for each atom that comes or goes, and no other change in the film's vibrations or edges. To see whether the glass itself had relaxed, each full shell's form was undone, with any missing O put back in the best of up to 25 holes. A form one hop away wasn't, and may include such a gain. It's the end of one of the lowest few hops, and others may end lower. A metal counts as bonded to O and to H within 2.65 and 2.45 Å for In. A bond to O is broken or made if it passes that by 0.15 Å on both sides. Coordinates are in Å from the O, the vacant site, the H or the middle of two H.", "film's_making": "The film is modelled by 6 cubic and periodic cells of 150 atoms, with no surface and no hydrogen of their own. They're fully oxidised (In at +3), so no cation dopes them, and they have no carriers. A learned potential cooled each from a melt, at 30 K/ps from 1,900 to 700 K, at no pressure. 6 more of this film's cells were dropped for beginning to crystallise. r²SCAN relaxed the cells to zero pressure, though a cube keeps a shear stress, mostly of 1 to 2 GPa, and aged them: it put a vacancy (neutral, and +2) or a proton at each O, or a hydride beside each metal atom, relaxed, undid that and relaxed again, and kept forms that were over 0.04 eV lower with no O–O or metal–metal bond. A wider search can still find lower ones. A sputtered or ALD film isn't made so, and its structure may differ.", "known_errors": "A random sample of defects was repeated, across some tens of amorphous oxides of In or Sn with various other cations. At the same structures, 34 r²SCAN levels differed in VASP by 0.03 eV, and 70 formation energies by 0.05 (root mean squares; 2 and 4% of the gap). From each method's conduction edge, 136 levels lay on average 0.53 eV higher in r²SCAN than in the RPA with G₀W₀'s edge, and 0.38 higher in HSE06 (20 and 14% of G₀W₀'s gap). DD-PBE0's and HISS's differed from the RPA's by 2 and 4% of it (root mean squares), though their gaps are 19 and 23% wider. None of those was a one-electron level, or that of a hydroxyl's own search. The following tests are of the same methods in amorphous In–Ga–Zn oxides, and not in this film. At 34 sites r²SCAN's search was repeated with twice the effort and another seed. Of their 60 forms, 49 kept their energy within 0.05 eV. Seven came out lower, by up to 0.4 eV (about 30% of r²SCAN's gap), and four higher, by up to 0.75. Forms in five compositions were relaxed again in cells eight times as large, in r²SCAN at the lower cutoff and with no new search. Some bare vacancies then gave their electrons to the band, and fell by 0.4 to 1.5 eV (30% of r²SCAN's gap or more), so the small cell can hold forms that a film wouldn't. They were all three neutral ones whose filled level lay within 0.3 eV of the conduction edge, three of 13 from there to 0.7, and seven of nine at +1 within 0.6, but none of 13 deeper forms. With electrons kept at the defect, 39 levels moved by 0.05 eV (root mean square; 4% of that gap), and 81 formation energies by 0.06, but 20 others, in which more than five atoms move over 0.5 Å, by 0.18 (15%). Where the ionised vacancy barely stays at its site, how far it settles depends on the search. ", "lab_check": "Nothing that this method gives for defects in this film has been checked against measurements. Against six measured amorphous oxides with Sn or Mg, HSE06's gaps were on average 31% too narrow, and HISS's and DD-PBE0's 12 and 15% off (root mean squares). What follows is of the same method in oxides of In, Ga and Zn alone. We found no measured thermodynamic level or formation energy of this defect in an amorphous film, so those and their trends with composition are unchecked. In crystalline ZnO, each method makes the vacancy deep, with no stable +1 charge, as is observed. Its filled level's depth there was 32% (1.0 eV) less than its absorption peak's energy in HSE06, which misses our bar of 0.8 eV, and 9 to 11% less in DD-PBE0 and HISS. With no bar set, 53 neutral vacancies' filled levels in amorphous InGaZnO₄ were compared with the mean optical depths of states in two sorts of transistor, which were put down to vacancies only by comparison with DFT. On average HSE06's were 17 and 31% too shallow, DD-PBE0's 36 and 13% too deep, and HISS's within 15%. HSE06's gap of amorphous InGaZnO₄ is 21% under measured ones, and DD-PBE0's and HISS's are 8 to 9% over.", "cell": {"atoms": "In60 O90", "side_Å": 12.58, "film's_density_g/cm³": 7.01}, "site": "cell 4, site 148 (In4), an O that was chosen at random, apart from its cell's others", "that_O_in_the_perfect_film": {"its_metals_(and_how_many_O_each_has)": "In at 2.06 Å (6 O), In at 2.13 Å (6 O), In at 2.17 Å (6 O), In at 2.18 Å (6 O)", "Bader_charge_e": -1.28, "electron's_potential_energy_over_the_mean_at_O_eV": 0.17, "atoms_within_3.5_Å_xyz": "O 0.00 0.00 0.00; In -0.28 1.84 -0.89; In -1.46 0.14 1.55; In -0.73 -1.35 -1.54; In 2.04 -0.72 -0.27; O 0.97 -2.38 0.46; O -2.22 -1.41 0.12; O 1.96 1.43 -1.11; O -2.00 2.02 0.43; O -1.17 0.75 -2.57; O 1.44 -1.23 -2.31; O 2.83 0.20 1.42; O -0.44 1.43 2.91; O -0.94 -1.64 2.68; O 0.61 3.26 0.66; In 2.51 2.29 0.83"}, "cell's_gap_eV": {"r²SCAN": 1.0, "HSE06": 1.93, "DD-PBE0": 2.51, "HISS": 2.87, "HSE06, relaxed": 1.99}, "calculated_static_permittivity_in_the_correction": 16.6, "charges": [{"charge": "+2", "starting_structures": "27", "film's_change": {"furthest_move": "O by 0.89 Å", "move_over_0.5_Å": "1 O and 1 In", "bonds_broken": "1 In–O", "bonds_made": "1 In–O"}, "atoms_within_3.5_Å_xyz": "In -0.42 1.90 -0.84; In -0.71 -1.39 -1.62; O -1.98 -1.12 0.15; O 0.57 -2.16 0.47; O 1.60 1.29 -1.01; In -1.62 0.23 1.81; In 2.30 -1.28 -0.29; O -1.18 0.67 -2.40; O -2.00 1.96 0.51; O 1.45 -1.29 -2.26; O 2.66 -0.03 1.35; O -0.32 1.48 2.86; In 2.37 2.07 0.87; O -0.99 -1.58 2.77; O 0.60 3.31 0.65", "formation_energy_eV": {"r²SCAN": 1.58, "HSE06": 1.68, "DD-PBE0": 2.19, "HISS": 2.9, "HSE06, relaxed": 1.7}, "of_which_the_images'_correction_in_r²SCAN_eV": 0.29, "a_lower_form_one_hop_away": {"hop": "the vacancy moves", "barrier_in_r²SCAN_eV": 0.87, "formation_energy_eV": {"r²SCAN": 1.36, "HSE06": 1.3, "DD-PBE0": 1.84, "HISS": 2.27, "HSE06, relaxed": 1.31}}, "to_add_for_a_free_energy_eV": {"for its O, against 0.2 bar of O₂": {"100 °C": -0.4}}}, {"charge": "+1", "starting_structures": "1, of which 1 gave electrons to the conduction band", "no_form": "r²SCAN found none here, and the hybrids weren't tried."}, {"charge": "0", "starting_structures": "53, of which 51 gave electrons to the conduction band and 2 went to another place or bonding", "no_form": "r²SCAN found none here, and the hybrids weren't tried."}], "level_(+2/0)_from_the_conduction_edge_eV": "None was found: in r²SCAN no starting structure held further electrons at the defect while that stayed at its site, so there it's a shallow donor.", "note_on_the_runs": "A run of rough relaxations has up to four, with the time of all and the steps of the longest.", "run_times": ["rough r²SCAN relaxations of a search, in our DFT code, 25 runs (149 to 150 atoms): 67 to 1,930 s each on 4 vCPUs (AMD EPYC, Intel Xeon).", "relaxations with a learned potential, and not DFT (149 atoms): 7 s on one shared H100.", "r²SCAN relaxation and single point, in our DFT code, 2 runs (149 to 150 atoms): 227 to 445 s each on 8 vCPUs (Intel Xeon).", "single points in HSE06, DD-PBE0, HISS, with the search for lower states, in our DFT code (149 atoms): 684 s on 16 vCPUs (AMD EPYC).", "HSE06 relaxation and single point, in our DFT code (149 atoms): 392 s on 16 vCPUs (AMD EPYC).", "the molecule O₂ in each method, in our DFT code (2 atoms): 202 s on 8 vCPUs (AMD EPYC).", "r²SCAN force constants by finite differences, in our DFT code (150 atoms): 125 s on 8 vCPUs (AMD EPYC).", "single points in HSE06, DD-PBE0, HISS, with the search for lower states, in our DFT code (150 atoms): 33 s on one H100.", "HSE06 relaxation and single point, in our DFT code (150 atoms): 20 s on one H100.", "single points in r²SCAN, HSE06, DD-PBE0, HISS, with the search for lower states, in our DFT code (150 atoms): 2,304 s on 32 vCPUs (AMD EPYC).", "single points in HSE06, with the search for lower states, in our DFT code (150 atoms): 655 s on 32 vCPUs (AMD EPYC)."]}